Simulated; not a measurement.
{"formula": "SrNiN", "space_group": "Pnma", "property": "magnetic ground state among collinear orders", "method": {"name": "r²SCAN", "program": "dft", "known_error": "On metals of V to Ni other than oxides and halides in our tests, it told rightly whether a magnet has a net moment or is an antiferromagnet in 82 of 96, made strong magnets' net moments 14% too large on average, and gave moments to 13 of 22 that have no magnetic order. Its competing phases and elements may have used one too. Put on one zero, their energies agreed within 0.13 meV per atom in nine of ten, but about one magnetic run in fifty ended in another state."}, "notes": ["The moments are spins alone, and a site's is that within a sphere whose radius is about 0.4 of its atom's shortest bond.", "A label such as Ni1 counts that element's sites, in the structure's order.", "The polarisation is averaged over about 0.1 eV.", "Moments that are too large can reverse the polarisation's sign, as they do in iron.", "In our tests r²SCAN made most magnetic metals' net moments too large, a few by over half. A weak moment can be several times too large, and even a large one may not be real."], "caution": "Some of these results are doubtful; see the notes after them.", "structure": {"cell": {"a": 9.071, "b": 13.212, "c": 5.215}, "sites": [["Sr", "4c", 0.0082, 0.25, 0.0059], ["Sr", "8d", 0.1676, 0.5867, 0.5227], ["Ni", "4a", 0, 0, 0], ["Ni", "8d", 0.1602, 0.1606, 0.5356], ["N", "4c", 0.2401, 0.25, 0.3086], ["N", "8d", 0.0801, 0.0776, 0.7647]], "relaxed_in": "r²SCAN", "starting_structure": "a calculated one from the Materials Project"}, "values": {"magnetic_order": "ferrimagnetic", "kind_of_order_is_decided_in_this_method": false, "net_moment_μB_per_formula_unit": 0.33, "magnetisation_T": 0.074, "site_moments_μB": {"Ni1": 0.54, "Ni2": [0.6, -0.43], "N1": [0.14, -0.14], "N2": [0.25, 0.0]}, "list_of_orders": [{"order": "the ground state's order (spins opposed in half of the Ni1–Ni2 pairs at 3.52 Å, none of the Ni2–Ni2 pairs at 5.04 Å and none of the Ni1–Ni1 pairs at 5.23 Å)", "energy_meV_per_magnetic_atom": -19.8}, {"order": "spins opposed in half of the Ni1–Ni2 pairs at 3.52 Å, none of the Ni2–Ni2 pairs at 5.04 Å and all of the Ni1–Ni1 pairs at 5.23 Å", "energy_meV_per_magnetic_atom": -18.5}, {"order": "spins opposed in half of the Ni1–Ni2 pairs at 3.52 Å, all of the Ni2–Ni2 pairs at 5.04 Å and none of the Ni1–Ni1 pairs at 5.23 Å", "energy_meV_per_magnetic_atom": -17.9}, {"order": "parallel spins (0.2 μB on Ni)", "energy_meV_per_magnetic_atom": 0}]}, "ground_state": {"method": "r²SCAN", "program": "dft", "energy_above_hull_meV_per_atom": 0}, "notes_on_the_results": {"notes": ["By their coarse meshes of k-points, the list's energies can be several meV off.", "The magnetic order is undecided, since the lowest states are too close to rank with confidence. One of them has opposed spins and no net moment, and the values are for another. Spins are parallel out to 2.36 Å, and opposed in half of the Ni1–Ni2 pairs at 3.53 Å and in half at 3.75 Å. The pairs that N bridges at over 140° are Ni–N–Ni at 3.53 Å (178°), half opposed.", "This is the lowest state found from 51 collinear starts. The list's distances and energies, per Ni, are from rougher runs with fewer k-points, on the structure relaxed from parallel spins. With the two compared states relaxed and with the full k-points, this state lies 24 meV per Ni below parallel spins. The list leaves out further states, from −17.2 up.", "In its magnetic order, a distortion shifts atoms by up to 0.02 Å, which is averaged out in the structure that is given.", "The majority spin has a gap of 0.20 eV, with the Fermi level within 0.05 eV of its lower edge.", "The ground state's bands, in r²SCAN, touch or overlap only slightly, and that functional can close a real gap."]}}